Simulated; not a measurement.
{"formula": "Hf2ON2", "space_group": "P1", "property": "spin–orbit splittings at the band edges", "method": {"name": "r²SCAN with spin–orbit coupling", "program": "dft", "known_error": "In our tests on 11 semiconductors with no atom heavier than tellurium, r²SCAN's split-off energies were typically 5% under the measured ones (in Carrier and Wei, arXiv:cond-mat/0403409), while its gaps are usually too narrow, and its spin splittings have had only one test against measurement (Sakano et al., arXiv:1205.3005)."}, "notes": ["The bands, and so the gap, were made self-consistent with spin–orbit coupling, with no atom moved.", "Coordinates of k are in the reciprocal axes of the conventional cell.", "The remaining notes are on the crystal's structure and ground state.", "The gap in r²SCAN is typically 20 to 30% too narrow, by our tests."], "structure": {"cell": {"a": 8.697, "b": 8.702, "c": 8.706, "alpha": 109.49, "beta": 109.45, "gamma": 109.38}, "sites": [["Hf", "1a", 0, 0, 0], ["Hf", "1a", 0.0023, 0.4956, 0.5112], ["Hf", "1a", 0.0322, 0.2481, 0.7207], ["Hf", "1a", 0.2203, 0.46, 0.1815], ["Hf", "1a", 0.243, 0.7064, 0.974], ["Hf", "1a", 0.2642, 0.2224, 0.4714], ["Hf", "1a", 0.2854, 0.9598, 0.7561], ["Hf", "1a", 0.4551, 0.1708, 0.2115], ["Hf", "1a", 0.4977, 0.4266, 0.938], ["Hf", "1a", 0.5023, 0.9247, 0.4422], ["Hf", "1a", 0.5427, 0.7409, 0.7184], ["Hf", "1a", 0.7158, 0.4583, 0.6854], ["Hf", "1a", 0.7402, 0.192, 0.9618], ["Hf", "1a", 0.7535, 0.7219, 0.4807], ["Hf", "1a", 0.7946, 0.9717, 0.2616], ["Hf", "1a", 0.9758, 0.6775, 0.2289], ["O", "1a", 0.0224, 0.9357, 0.2371], ["O", "1a", 0.2387, 0.1627, 0.6969], ["O", "1a", 0.2841, 0.6959, 0.73], ["O", "1a", 0.5255, 0.9452, 0.1945], ["O", "1a", 0.7107, 0.6779, 0.193], ["O", "1a", 0.721, 0.4366, 0.4241], ["O", "1a", 0.7698, 0.4561, 0.9414], ["O", "1a", 0.986, 0.4379, 0.2406], ["N", "1a", 0.0151, 0.2475, 0.4546], ["N", "1a", 0.0264, 0.7547, 0.5018], ["N", "1a", 0.2094, 0.9355, 0.9593], ["N", "1a", 0.2148, 0.7234, 0.2085], ["N", "1a", 0.2606, 0.2531, 0.2426], ["N", "1a", 0.3019, 0.4855, 0.9837], ["N", "1a", 0.4771, 0.4812, 0.7123], ["N", "1a", 0.4802, 0.6604, 0.4343], ["N", "1a", 0.4943, 0.1784, 0.4803], ["N", "1a", 0.5098, 0.9805, 0.6984], ["N", "1a", 0.5283, 0.2309, 0.0206], ["N", "1a", 0.7406, 0.972, 0.0077], ["N", "1a", 0.785, 0.981, 0.5118], ["N", "1a", 0.7986, 0.7427, 0.7401], ["N", "1a", 0.9754, 0.1991, 0.9232], ["N", "1a", 0.9797, 0.4746, 0.7436]], "relaxed_in": "r²SCAN", "starting_structure": "a calculated one from the Materials Project"}, "values": {"r²SCAN_gap_without_the_coupling_eV": 2.34, "r²SCAN_gap_with_the_coupling_eV": 2.33, "valence_top_at": "near k = (0.33, 0.25, −0.31)", "conduction_bottom_at": "Γ", "valence_spin_splitting_meV": 25, "conduction_spin_splitting_meV": 0, "conduction_spin_splitting_coefficient_α_eV_Å": 0.05}, "ground_state": {"method": "r²SCAN", "program": "dft", "energy_above_hull_meV_per_atom": 1, "magnetic_order": "none"}, "notes_on_the_results": {"notes": ["Without the coupling, neither edge is a threefold level that lies clear of the other bands, so no split-off energy is given.", "Spins at the valence edge: the band's two branches lie 25 meV apart, with their spins roughly along [3 2 0]. The edge is a valley away from the k-points at which time reversal makes them meet, so it has no linear coefficient. Of such points the band comes nearest to the edge at the zone-boundary point k = (0.5, 0.5, −0.5), 70 meV lower, near which its branches part by 2αk, with α of 0.19 eV Å along [2 3 −2], 0.06 along [3 2 3], and next to nothing at right angles to both.", "Spins at the conduction edge: the band's two branches lie within 1 meV of each other. Near Γ they part by 2αk, with a linear coefficient α of 0.05 eV Å roughly along [1 3 1] and under 0.05 across it. The spins point towards the point or away from it, in a radial pattern, one way where k lies roughly along [0 1 1] and the other way where it lies across that. Their component along any one axis makes up at most 58% of their squared length, with each direction of k weighted by its splitting squared. Rashba's pattern makes up 3% of the spins' squared length, with the same weights."]}, "run_times": {"this_property": ["r²SCAN+SOC single point with band energies (40 atoms, 3×3×3 k-mesh, with a search for the band edges over many further k-points): 8.0 min on 16 vCPUs (AMD EPYC)."]}}